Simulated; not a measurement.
{"material": "amorphous SiO₂/largely crystalline HfO₂ with an oxide layer of 75% Nd and 25% Sm", "family": "dipole layers between amorphous silica and largely crystalline hafnia", "design": {"dopant": "Sm", "codopant": "Nd", "share": 75}, "added_cations_1e14_per_cm2": {"Nd": 5.44, "Sm": 1.81}, "method": "Learned potentials made this structure. NEP89 quenched the two films, and PET-MAD relaxed them, and then, with every mass set to 25 u, melted the middle of the stack at 5000 K, held it at 3200 K for 4.5 ps, cooled it to 1400 K in 9 ps and then to 100 K, and relaxed it. r²SCAN in our DFT code at 500 eV (PAW, Γ point, dipole correction) then relaxed it for up to 12 steps, towards 0.12 eV/Å. Atoms tagged 0 stayed where the potentials put them, and those tagged 2 moved as one body. The undoped stacks' and crystalline oxides' values were calculated beforehand in our DFT code, with the same PAW files. A threshold shift is the vacuum step of a blank, which is the same stack with a layer of HfO₂, less this stack's. The learned potential is poor for open 4f shells, so it melted La in place of Nd, and only the DFT relaxation tells the two apart. There Nd is trivalent, with its 4f electrons held in the core, so their levels are left out of the gap. The learned potential is poor for open 4f shells, so it melted Y in place of Sm, and only the DFT relaxation tells the two apart. There Sm is trivalent, with its 4f electrons held in the core, so their levels are left out of the gap.", "check_against_measurements": "This method missed its check: for six elements, differences between mean shifts were 0.32 V off, where 0.25 was allowed and predicting no change gives 0.44. That supports a large change's direction, and not its size. The other quantities are unchecked. No measured shift was compared for Nd. No measured shift was compared for Sm.", "limits": "There is no silicon channel, gate metal or fixed charge, and the layer was put at the interface by hand. The potentials have no explicit long-range electrostatics. PET-MAD's energies favour large dipoles more than r²SCAN's do, so it probably exaggerates differences between layers. The slab's free faces can set its gap. The melt's height is fixed by an assumed volume for each oxide, which the added thickness mostly repeats.", "note": "This is one small glass. Its step scatters from glass to glass by 0.6 to 1.2 V, depending on the layer, so only the mean of many is a prediction. A state's shares are as our DFT code divides it among the atoms, and another division would give other shares.", "caution": "Some of these results are doubtful; see the notes after them.", "zero_of_the_shifts": "The blank only adds HfO₂ to HfO₂, which should shift nothing, yet its vacuum step lies 0.26 ± 0.05 V from that of the stack with no layer, for an unknown cause. So the zero of these shifts is unsure by about that much, and those from the blank were mostly more negative than the measured ones.", "threshold_shift_of_all_cells_V": {"mean": -0.48, "standard_error": 0.07, "cells": 128, "mean_from_the_stack_with_no_layer": -0.215}, "r2SCAN": {"vacuum_step_hafnia_less_silica_eV": -0.341, "slab_gap_eV": 4.127, "highest_filled_state_shares": {"O": 0.95, "Si": 0.0, "Hf": 0.05, "Nd": 0.0, "Sm": 0.0}, "lowest_empty_state_shares": {"O": 0.55, "Si": 0.06, "Hf": 0.12, "Nd": 0.21, "Sm": 0.06}, "threshold_shift_V": -0.627, "largest_force_left_eV_per_angstrom": 0.188, "dopants": {"Nd": {"effective_coordination_number": 5.44, "oxygen_bond_angstrom": 2.394, "share_of_its_oxygens_on_Si": 0.42, "share_of_its_oxygens_on_Hf": 0.58}, "Sm": {"effective_coordination_number": 5.5, "oxygen_bond_angstrom": 2.307, "share_of_its_oxygens_on_Si": 0.67, "share_of_its_oxygens_on_Hf": 0.42}}, "Si_O_Si_bridges": 41, "oxygens_on_one_Si": 14, "O_O_bonds": 0}, "structure_from_the_learned_potentials": {"cell_angstrom": [10.5, 10.5, 30.0], "elements": "O O O Si O O Si O O Si Si Si O O Si Si O Si O Si O Si Si Si O O Si O Si O O O Si Si O O Si O O Si O O Si O O O O O O O O O O Si O Si Si O O Si O O O O O O O O Si O O O O Hf Hf O O O O O O O O Hf Hf O O Hf O O O Hf O O O O Hf Hf O O O O Hf O Hf O O O Hf O Hf Hf O O O O O Hf Hf Hf O O O Hf Hf O O Hf O Hf O O O Hf O Hf O O O O Hf O Hf O Nd O O O O Sm O O Nd O Nd O O Nd Nd O O O Nd Sm", "tags": "01101111001111000100001000001101110101111011110100001100111001111000101021211221222121121211111111222211122221221211122112212211122222112112221111111111111111111111", "positions_angstrom": [[9.99, 1.163, 5.653], [7.058, 1.149, 11.191], [5.463, 7.848, 17.735], [6.334, 0.602, 7.443], [3.157, 9.522, 9.957], [6.753, 5.551, 16.594], [0.816, 3.816, 11.62], [3.238, 0.959, 11.811], [8.33, 4.993, 8.146], [7.31, 4.896, 9.41], [0.043, 1.624, 9.533], [4.515, 8.673, 10.202], [9.992, 7.996, 9.618], [9.572, 2.848, 14.904], [10.016, 8.405, 8.034], [2.273, 7.023, 7.263], [2.165, 5.665, 6.365], [8.617, 7.581, 10.519], [5.89, 4.426, 8.729], [10.462, 2.546, 6.442], [2.137, 4.033, 8.434], [7.879, 7.685, 6.22], [3.598, 2.354, 12.558], [8.198, 4.75, 6.529], [9.816, 9.944, 7.533], [5.176, 10.099, 6.891], [4.969, 8.501, 7.113], [7.59, 0.715, 6.424], [8.93, 3.683, 13.692], [7.525, 6.424, 10.015], [8.616, 7.689, 7.657], [5.152, 2.763, 11.996], [4.219, 5.919, 11.829], [3.443, 6.547, 14.522], [2.608, 6.528, 8.788], [7.402, 3.78, 10.603], [9.007, 10.452, 6.208], [2.224, 3.265, 12.245], [3.743, 4.916, 10.61], [7.795, 0.099, 10.193], [9.251, 0.735, 9.899], [3.49, 7.952, 6.668], [8.464, 8.79, 14.808], [9.212, 7.049, 11.886], [0.062, 2.844, 10.598], [3.803, 2.392, 14.159], [8.546, 9.016, 5.456], [10.178, 4.207, 12.729], [6.987, 0.029, 8.808], [0.841, 7.789, 7.312], [8.214, 6.169, 5.686], [1.482, 3.083, 6.081], [4.154, 7.354, 11.108], [6.755, 2.681, 11.626], [6.249, 7.796, 6.375], [5.566, 3.624, 7.33], [2.454, 5.141, 9.616], [7.756, 10.122, 14.186], [1.39, 0.799, 9.83], [2.477, 4.132, 6.85], [10.492, 2.224, 8.025], [7.659, 2.846, 13.0], [7.96, 9.076, 10.755], [5.455, 9.47, 11.206], [8.78, 8.992, 16.394], [5.664, 2.043, 7.643], [4.088, 3.887, 6.702], [4.992, 8.235, 8.702], [2.265, 10.469, 10.928], [6.736, 4.058, 6.282], [1.215, 5.165, 10.726], [9.41, 3.754, 6.099], [3.552, 0.455, 22.53], [8.9, 0.324, 20.458], [2.139, 5.712, 23.015], [0.311, 5.554, 17.11], [2.394, 9.212, 20.864], [8.76, 2.213, 24.495], [8.762, 9.209, 24.496], [2.5, 7.55, 18.699], [1.024, 0.462, 22.73], [6.275, 3.963, 22.73], [0.702, 9.213, 24.542], [6.298, 5.959, 14.681], [10.056, 0.461, 24.122], [10.027, 3.283, 19.089], [10.079, 5.616, 20.279], [2.14, 9.212, 23.015], [7.775, 0.37, 18.783], [8.761, 5.713, 24.497], [5.003, 2.657, 16.933], [8.655, 4.048, 20.403], [7.318, 7.654, 14.426], [1.171, 2.076, 16.978], [7.601, 5.785, 20.818], [5.548, 5.618, 12.693], [3.648, 7.407, 20.411], [6.313, 1.989, 18.333], [8.803, 7.456, 22.538], [3.51, 9.21, 24.488], [8.804, 0.457, 22.539], [0.701, 2.213, 24.543], [1.149, 9.308, 19.201], [2.233, 4.078, 18.541], [1.212, 5.792, 19.053], [6.276, 0.464, 22.73], [3.55, 3.959, 22.532], [1.022, 3.962, 22.727], [4.803, 7.462, 24.117], [2.23, 5.996, 20.83], [7.392, 9.213, 23.023], [2.138, 2.213, 23.015], [7.601, 9.224, 20.819], [5.949, 2.212, 24.543], [4.918, 6.064, 19.775], [4.889, 10.254, 14.778], [10.472, 0.613, 19.104], [4.803, 0.461, 24.115], [10.056, 3.961, 24.121], [1.325, 2.297, 19.014], [2.233, 1.972, 20.821], [1.025, 7.461, 22.729], [6.277, 7.463, 22.732], [6.416, 6.042, 18.579], [4.803, 3.962, 24.116], [5.95, 5.712, 24.544], [7.735, 7.526, 18.858], [6.454, 9.231, 18.899], [4.861, 9.208, 20.117], [7.39, 2.213, 23.022], [3.508, 2.21, 24.486], [3.51, 5.713, 24.487], [0.703, 5.711, 24.542], [10.056, 7.461, 24.121], [9.938, 8.253, 14.336], [9.07, 7.433, 20.399], [3.552, 7.458, 22.53], [7.997, 2.173, 20.871], [1.135, 9.486, 17.09], [8.801, 3.96, 22.539], [7.391, 5.713, 23.024], [5.95, 9.214, 24.543], [3.728, 0.519, 20.447], [10.158, 9.179, 20.683], [6.085, 1.589, 15.046], [2.165, 7.267, 15.166], [8.1, 4.916, 14.394], [2.992, 6.089, 12.98], [7.269, 4.036, 18.793], [0.252, 7.667, 16.419], [2.644, 0.382, 18.761], [4.727, 7.562, 14.46], [9.749, 0.706, 16.737], [5.223, 1.666, 19.939], [0.762, 7.541, 12.509], [4.189, 5.306, 15.264], [5.575, 0.09, 17.597], [8.906, 4.199, 16.789], [3.865, 9.253, 16.69], [7.731, 2.076, 16.746], [10.473, 7.621, 18.771], [1.393, 9.563, 11.919], [2.942, 3.426, 16.242], [5.896, 9.095, 13.258]]}, "structure_after_r2SCAN": {"cell_angstrom": [10.5, 10.5, 30.0], "elements": "O O O Si O O Si O O Si Si Si O O Si Si O Si O Si O Si Si Si O O Si O Si O O O Si Si O O Si O O Si O O Si O O O O O O O O O O Si O Si Si O O Si O O O O O O O O Si O O O O Hf Hf O O O O O O O O Hf Hf O O Hf O O O Hf O O O O Hf Hf O O O O Hf O Hf O O O Hf O Hf Hf O O O O O Hf Hf Hf O O O Hf Hf O O Hf O Hf O O O Hf O Hf O O O O Hf O Hf O Nd O O O O Sm O O Nd O Nd O O Nd Nd O O O Nd Sm", "tags": "01101111001111000100001000001101110101111011110100001100111001111000101021211221222121121211111111222211122221221211122112212211122222112112221111111111111111111111", "positions_angstrom": [[9.99, 1.163, 5.653], [7.195, 1.151, 11.197], [5.437, 7.933, 17.419], [6.334, 0.602, 7.443], [2.948, 9.145, 10.19], [6.733, 5.619, 16.351], [0.85, 3.769, 11.544], [3.182, 0.954, 11.675], [8.33, 4.993, 8.146], [7.31, 4.896, 9.41], [0.088, 1.512, 9.48], [4.524, 8.718, 10.166], [9.974, 8.03, 9.619], [9.596, 2.87, 14.742], [10.016, 8.405, 8.034], [2.273, 7.023, 7.263], [2.165, 5.665, 6.365], [8.615, 7.547, 10.525], [5.89, 4.426, 8.729], [10.462, 2.546, 6.442], [2.137, 4.033, 8.434], [7.879, 7.685, 6.22], [3.642, 2.333, 12.402], [8.198, 4.75, 6.529], [9.816, 9.944, 7.533], [5.176, 10.099, 6.891], [4.969, 8.501, 7.113], [7.59, 0.715, 6.424], [8.918, 3.711, 13.557], [7.504, 6.418, 10.007], [8.616, 7.689, 7.657], [5.143, 2.701, 11.728], [4.344, 5.953, 11.734], [3.36, 6.658, 14.276], [2.608, 6.528, 8.788], [7.464, 3.749, 10.548], [9.007, 10.452, 6.208], [2.294, 3.303, 12.161], [3.805, 5.037, 10.501], [7.815, 0.056, 10.184], [9.308, 0.608, 9.862], [3.49, 7.952, 6.668], [8.367, 8.997, 14.531], [9.278, 6.949, 11.822], [0.182, 2.687, 10.582], [3.94, 2.406, 13.984], [8.546, 9.016, 5.456], [10.166, 4.164, 12.581], [6.987, 0.029, 8.808], [0.841, 7.789, 7.312], [8.214, 6.169, 5.686], [1.482, 3.083, 6.081], [4.765, 7.432, 11.193], [6.771, 2.665, 11.559], [6.249, 7.796, 6.375], [5.566, 3.624, 7.33], [2.456, 5.143, 9.594], [7.575, 10.292, 13.951], [1.455, 0.66, 9.614], [2.477, 4.132, 6.85], [10.492, 2.224, 8.025], [7.579, 2.9, 12.976], [7.887, 9.022, 10.784], [5.327, 9.865, 10.89], [8.697, 9.221, 16.105], [5.664, 2.043, 7.643], [4.088, 3.887, 6.702], [4.992, 8.235, 8.702], [2.174, 10.427, 10.892], [6.736, 4.058, 6.282], [1.209, 5.125, 10.659], [9.41, 3.754, 6.099], [3.531, 0.616, 22.107], [8.894, 0.476, 20.051], [2.118, 5.873, 22.592], [0.202, 5.662, 16.808], [2.375, 9.363, 20.451], [8.739, 2.375, 24.072], [8.741, 9.37, 24.073], [2.504, 7.69, 18.258], [1.003, 0.624, 22.307], [6.254, 4.125, 22.307], [0.682, 9.374, 24.119], [6.338, 6.063, 14.478], [10.035, 0.623, 23.699], [10.039, 3.462, 18.709], [10.073, 5.788, 19.922], [2.12, 9.373, 22.592], [7.752, 0.507, 18.428], [8.74, 5.875, 24.074], [5.113, 2.806, 16.738], [8.686, 4.226, 20.029], [7.322, 7.758, 14.18], [1.244, 2.184, 16.611], [7.576, 5.954, 20.375], [5.536, 5.406, 12.659], [3.635, 7.565, 19.99], [6.46, 2.203, 18.126], [8.783, 7.618, 22.115], [3.489, 9.371, 24.065], [8.783, 0.619, 22.116], [0.681, 2.374, 24.12], [1.134, 9.491, 18.8], [2.234, 4.226, 18.158], [1.198, 5.934, 18.666], [6.255, 0.626, 22.307], [3.53, 4.12, 22.109], [1.002, 4.123, 22.304], [4.783, 7.623, 23.694], [2.212, 6.168, 20.42], [7.371, 9.374, 22.6], [2.118, 2.374, 22.592], [7.598, 9.369, 20.414], [5.929, 2.374, 24.12], [4.893, 6.17, 19.475], [4.648, 10.242, 14.525], [10.455, 0.784, 18.67], [4.782, 0.622, 23.692], [10.035, 4.123, 23.698], [1.302, 2.467, 18.606], [2.218, 2.086, 20.383], [1.004, 7.623, 22.306], [6.256, 7.625, 22.309], [6.41, 6.198, 18.319], [4.783, 4.123, 23.693], [5.93, 5.873, 24.121], [7.755, 7.691, 18.456], [6.455, 9.374, 18.474], [4.854, 9.345, 19.695], [7.37, 2.374, 22.599], [3.488, 2.372, 24.062], [3.49, 5.875, 24.064], [0.683, 5.872, 24.119], [10.035, 7.622, 23.698], [9.846, 8.579, 13.993], [9.075, 7.618, 20.003], [3.532, 7.619, 22.107], [7.964, 2.337, 20.412], [1.123, 9.647, 16.703], [8.78, 4.122, 22.116], [7.37, 5.874, 22.601], [5.929, 9.376, 24.12], [3.727, 0.641, 20.039], [10.154, 9.368, 20.289], [6.029, 1.456, 15.015], [2.043, 7.468, 14.711], [8.179, 5.014, 14.23], [3.01, 6.274, 12.688], [7.301, 4.178, 18.454], [0.143, 7.801, 16.072], [2.708, 0.443, 18.316], [4.73, 7.544, 14.268], [9.825, 0.901, 16.285], [5.242, 1.759, 19.595], [0.768, 7.711, 12.401], [3.897, 5.397, 15.105], [5.611, 0.204, 17.128], [8.846, 4.313, 16.517], [3.77, 9.363, 16.468], [7.8, 2.179, 16.495], [10.49, 7.781, 18.435], [1.131, 9.808, 11.922], [3.097, 3.466, 16.014], [5.75, 9.183, 12.959]]}, "notes_on_the_results": {"known_limit": "Where our DFT code holds a lanthanide's 4f shell in the core, it uses pslibrary's PAW files with an added f projector. That projector was set by agreement with VASP, so a repeat in VASP isn't wholly independent. "}, "run_times": ["melt and quench of 2 cells with the learned potential PET-MAD, 64 runs (164 atoms): 2,916 to 4,838 s each on 4 vCPUs (AMD EPYC, Intel Xeon).", "r²SCAN relaxation in our DFT code, 128 runs (164 atoms): 154 to 1,115 s each on 16 vCPUs (AMD EPYC, Intel Xeon).", "HSE06 single point in our DFT code, 4 runs (164 atoms): 474 to 1,267 s each on 16 vCPUs (AMD EPYC, Intel Xeon)."]}